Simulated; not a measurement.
{"series": "On MgF₂(110), one Mg atom takes one dmae after another", "what_changes": "their number", "about": "These values are gathered from the members' own records, and the series may have further members that aren't given here. A pair of members is compared in the methods that have both. The methods disagree on it if two put it in opposite orders, each by more than any stated margin, and it's otherwise too close to tell if one is within that margin. Signs are counted likewise. A percentage is null where the mean size is within the margin. Agreement between methods doesn't show that they're right.", "quantities": [{"quantity": "the energy to take up the last ligand from its acid, in eV", "methods_and_checks": ["A model of a step in thermal atomic layer etching. Materials and reagents are varied systematically, so this pair needn't be a known or workable etch. Each value is the energy of its equation's right side less the left, so a large positive one is a very unfavourable step. What isn't in square brackets is a gas. Each gas is the one written molecule, though some would condense or form dimers, as those of Al and Ga do strongly. Plane-wave PAW DFT, with no zero-point terms. Learned potentials proposed the structures, r²SCAN+rVV10 converged them, and any other method is a single point on those. RPBE has no dispersion term, so can put a state that dispersion binds, as it does a large adsorbed molecule, far too high. This sort missed our check against the temperatures at which chlorosilanes and TiCl₄ begin to etch fluoride powders, which tests only an order. Over 17 cases, the energy of an atom's whole removal from one flat face in r²SCAN+rVV10 put 28 of 38 like pairs (74%) in the measured order, where the mark was 75% and chance gives 50%. Those cases rest on seven slabs, and no other ligand or sort of surface was tested. With two or more ligands on the atom, one search alone can miss a far lower form. "], "members": [{"member": "1", "note": "[surface] + Hdmae → [Mg with 1 dmae] + HF. dmae is 2-dimethylaminoethoxide.", "r²SCAN+rVV10": -0.54, "HSE06-D3(BJ)": -0.6, "rev-vdW-DF2": -0.41, "RPBE": 0.54, "ωB97M-V": -0.61}, {"member": "2", "note": "[Mg with 1 dmae] + Hdmae → [Mg with 2 dmae] + HF. dmae is 2-dimethylaminoethoxide. By a learned potential, the surface with 2 dmae on its Mg atom and 2 F fewer is metastable by about 0.7 eV.", "r²SCAN+rVV10": 0.16, "HSE06-D3(BJ)": 0.12, "rev-vdW-DF2": 0.32, "RPBE": 1.6, "ωB97M-V": 0.07}], "agreement": {"margin": 0.03, "all methods but RPBE": {"on_each_member's_sign": {"agree": 2, "disagree": 0}, "on_each_pair's_order": {"agree": 1, "disagree": 0}}, "all methods": {"on_each_member's_sign": {"agree": 1, "disagree": 1}, "on_each_pair's_order": {"agree": 1, "disagree": 0}}, "HSE06-D3(BJ) against r²SCAN+rVV10": {"on_each_member's_sign": {"agree": 2, "disagree": 0}, "on_each_pair's_order": {"agree": 1, "disagree": 0}, "mean_difference": -0.05, "mean_absolute_difference_as_percent_of_the_mean_size": 14.3, "mean_absolute_difference_in_changes_between_members_as_percent_of_their_mean_size": 2.9}, "rev-vdW-DF2 against r²SCAN+rVV10": {"on_each_member's_sign": {"agree": 2, "disagree": 0}, "on_each_pair's_order": {"agree": 1, "disagree": 0}, "mean_difference": 0.145, "mean_absolute_difference_as_percent_of_the_mean_size": 41.4, "mean_absolute_difference_in_changes_between_members_as_percent_of_their_mean_size": 4.3}, "ωB97M-V against r²SCAN+rVV10": {"on_each_member's_sign": {"agree": 2, "disagree": 0}, "on_each_pair's_order": {"agree": 1, "disagree": 0}, "mean_difference": -0.08, "mean_absolute_difference_as_percent_of_the_mean_size": 22.9, "mean_absolute_difference_in_changes_between_members_as_percent_of_their_mean_size": 2.9}, "RPBE against r²SCAN+rVV10": {"on_each_member's_sign": {"agree": 1, "disagree": 1}, "on_each_pair's_order": {"agree": 1, "disagree": 0}, "mean_difference": 1.26, "mean_absolute_difference_as_percent_of_the_mean_size": 360.0, "mean_absolute_difference_in_changes_between_members_as_percent_of_their_mean_size": 51.4}}}, {"quantity": "the energy for the atom to leave with its ligands, in eV", "methods_and_checks": ["A model of a step in thermal atomic layer etching. Materials and reagents are varied systematically, so this pair needn't be a known or workable etch. Each value is the energy of its equation's right side less the left, so a large positive one is a very unfavourable step. What isn't in square brackets is a gas. Each gas is the one written molecule, though some would condense or form dimers, as those of Al and Ga do strongly. Plane-wave PAW DFT, with no zero-point terms. Learned potentials proposed the structures, r²SCAN+rVV10 converged them, and any other method is a single point on those. RPBE has no dispersion term, so can put a state that dispersion binds, as it does a large adsorbed molecule, far too high. This sort missed our check against the temperatures at which chlorosilanes and TiCl₄ begin to etch fluoride powders, which tests only an order. Over 17 cases, the energy of an atom's whole removal from one flat face in r²SCAN+rVV10 put 28 of 38 like pairs (74%) in the measured order, where the mark was 75% and chance gives 50%. Those cases rest on seven slabs, and no other ligand or sort of surface was tested. With two or more ligands on the atom, one search alone can miss a far lower form. "], "members": [{"member": "1", "note": "[Mg with 1 dmae] → [vacancy] + MgF(dmae). In r²SCAN+rVV10 the vacancy can heal by 1.0 eV.", "r²SCAN+rVV10": 6.57, "HSE06-D3(BJ)": 6.36, "rev-vdW-DF2": 5.73, "RPBE": 3.85, "ωB97M-V": 6.4}, {"member": "2", "note": "[Mg with 2 dmae] → [vacancy] + Mg(dmae)₂. By a learned potential, the surface with 2 dmae on its Mg atom and 2 F fewer is metastable by about 0.7 eV. In r²SCAN+rVV10 the vacancy can heal by 1.0 eV.", "r²SCAN+rVV10": 6.42, "HSE06-D3(BJ)": 6.26, "rev-vdW-DF2": 5.49, "RPBE": 2.61, "ωB97M-V": 6.37}], "agreement": {"margin": 0.03, "all methods but RPBE": {"on_each_member's_sign": {"agree": 2, "disagree": 0}, "on_each_pair's_order": {"agree": 0, "disagree": 0, "too_close_to_tell": 1}}, "all methods": {"on_each_member's_sign": {"agree": 2, "disagree": 0}, "on_each_pair's_order": {"agree": 0, "disagree": 0, "too_close_to_tell": 1}}, "HSE06-D3(BJ) against r²SCAN+rVV10": {"on_each_member's_sign": {"agree": 2, "disagree": 0}, "on_each_pair's_order": {"agree": 1, "disagree": 0}, "mean_difference": -0.185, "mean_absolute_difference_as_percent_of_the_mean_size": 2.8, "mean_absolute_difference_in_changes_between_members_as_percent_of_their_mean_size": 33.3}, "rev-vdW-DF2 against r²SCAN+rVV10": {"on_each_member's_sign": {"agree": 2, "disagree": 0}, "on_each_pair's_order": {"agree": 1, "disagree": 0}, "mean_difference": -0.885, "mean_absolute_difference_as_percent_of_the_mean_size": 13.6, "mean_absolute_difference_in_changes_between_members_as_percent_of_their_mean_size": 60.0}, "ωB97M-V against r²SCAN+rVV10": {"on_each_member's_sign": {"agree": 2, "disagree": 0}, "on_each_pair's_order": {"agree": 0, "disagree": 0, "too_close_to_tell": 1}, "mean_difference": -0.11, "mean_absolute_difference_as_percent_of_the_mean_size": 1.7, "mean_absolute_difference_in_changes_between_members_as_percent_of_their_mean_size": 80.0}, "RPBE against r²SCAN+rVV10": {"on_each_member's_sign": {"agree": 2, "disagree": 0}, "on_each_pair's_order": {"agree": 1, "disagree": 0}, "mean_difference": -3.27, "mean_absolute_difference_as_percent_of_the_mean_size": 50.3, "mean_absolute_difference_in_changes_between_members_as_percent_of_their_mean_size": 726.7}}}, {"quantity": "the energy of the whole removal from this site, in eV", "methods_and_checks": ["A model of a step in thermal atomic layer etching. Materials and reagents are varied systematically, so this pair needn't be a known or workable etch. Each value is the energy of its equation's right side less the left, so a large positive one is a very unfavourable step. What isn't in square brackets is a gas. Each gas is the one written molecule, though some would condense or form dimers, as those of Al and Ga do strongly. Plane-wave PAW DFT, with no zero-point terms. Learned potentials proposed the structures, r²SCAN+rVV10 converged them, and any other method is a single point on those. RPBE has no dispersion term, so can put a state that dispersion binds, as it does a large adsorbed molecule, far too high. This sort missed our check against the temperatures at which chlorosilanes and TiCl₄ begin to etch fluoride powders, which tests only an order. Over 17 cases, the energy of an atom's whole removal from one flat face in r²SCAN+rVV10 put 28 of 38 like pairs (74%) in the measured order, where the mark was 75% and chance gives 50%. Those cases rest on seven slabs, and no other ligand or sort of surface was tested. With two or more ligands on the atom, one search alone can miss a far lower form. "], "members": [{"member": "1", "note": "[surface] + Hdmae → [vacancy] + MgF(dmae) + HF. In r²SCAN+rVV10 the vacancy can heal by 1.0 eV.", "r²SCAN+rVV10": 6.02, "HSE06-D3(BJ)": 5.75, "rev-vdW-DF2": 5.31, "RPBE": 4.39, "ωB97M-V": 5.79}, {"member": "2", "note": "[surface] + 2 Hdmae → [vacancy] + Mg(dmae)₂ + 2 HF. In r²SCAN+rVV10 the vacancy can heal by 1.0 eV.", "r²SCAN+rVV10": 6.04, "HSE06-D3(BJ)": 5.77, "rev-vdW-DF2": 5.4, "RPBE": 4.74, "ωB97M-V": 5.83}], "agreement": {"margin": 0.03, "all methods but RPBE": {"on_each_member's_sign": {"agree": 2, "disagree": 0}, "on_each_pair's_order": {"agree": 0, "disagree": 0, "too_close_to_tell": 1}}, "all methods": {"on_each_member's_sign": {"agree": 2, "disagree": 0}, "on_each_pair's_order": {"agree": 0, "disagree": 0, "too_close_to_tell": 1}}, "HSE06-D3(BJ) against r²SCAN+rVV10": {"on_each_member's_sign": {"agree": 2, "disagree": 0}, "on_each_pair's_order": {"agree": 0, "disagree": 0, "too_close_to_tell": 1}, "mean_difference": -0.27, "mean_absolute_difference_as_percent_of_the_mean_size": 4.5, "mean_absolute_difference_in_changes_between_members_as_percent_of_their_mean_size": null}, "rev-vdW-DF2 against r²SCAN+rVV10": {"on_each_member's_sign": {"agree": 2, "disagree": 0}, "on_each_pair's_order": {"agree": 0, "disagree": 0, "too_close_to_tell": 1}, "mean_difference": -0.675, "mean_absolute_difference_as_percent_of_the_mean_size": 11.2, "mean_absolute_difference_in_changes_between_members_as_percent_of_their_mean_size": null}, "ωB97M-V against r²SCAN+rVV10": {"on_each_member's_sign": {"agree": 2, "disagree": 0}, "on_each_pair's_order": {"agree": 0, "disagree": 0, "too_close_to_tell": 1}, "mean_difference": -0.22, "mean_absolute_difference_as_percent_of_the_mean_size": 3.6, "mean_absolute_difference_in_changes_between_members_as_percent_of_their_mean_size": null}, "RPBE against r²SCAN+rVV10": {"on_each_member's_sign": {"agree": 2, "disagree": 0}, "on_each_pair's_order": {"agree": 0, "disagree": 0, "too_close_to_tell": 1}, "mean_difference": -1.46, "mean_absolute_difference_as_percent_of_the_mean_size": 24.3, "mean_absolute_difference_in_changes_between_members_as_percent_of_their_mean_size": null}}}, {"quantity": "the energy of the whole removal from the bulk crystal, in eV", "methods_and_checks": ["A model of a step in thermal atomic layer etching. Materials and reagents are varied systematically, so this pair needn't be a known or workable etch. Each value is the energy of its equation's right side less the left, so a large positive one is a very unfavourable step. What isn't in square brackets is a gas. Each gas is the one written molecule, though some would condense or form dimers, as those of Al and Ga do strongly. Plane-wave PAW DFT, with no zero-point terms. Learned potentials proposed the structures, r²SCAN+rVV10 converged them, and any other method is a single point on those. RPBE has no dispersion term, so can put a state that dispersion binds, as it does a large adsorbed molecule, far too high. This sort missed our check against the temperatures at which chlorosilanes and TiCl₄ begin to etch fluoride powders, which tests only an order. Over 17 cases, the energy of an atom's whole removal from one flat face in r²SCAN+rVV10 put 28 of 38 like pairs (74%) in the measured order, where the mark was 75% and chance gives 50%. Those cases rest on seven slabs, and no other ligand or sort of surface was tested. With two or more ligands on the atom, one search alone can miss a far lower form. "], "members": [{"member": "1", "note": "[Mg's share of the crystal] + Hdmae → MgF(dmae) + HF.", "r²SCAN+rVV10": 4.19, "HSE06-D3(BJ)": 4.04, "rev-vdW-DF2": 3.71, "RPBE": 3.06, "ωB97M-V": 4.02}, {"member": "2", "note": "[Mg's share of the crystal] + 2 Hdmae → Mg(dmae)₂ + 2 HF.", "r²SCAN+rVV10": 4.2, "HSE06-D3(BJ)": 4.06, "rev-vdW-DF2": 3.8, "RPBE": 3.41, "ωB97M-V": 4.06}], "agreement": {"margin": 0.03, "all methods but RPBE": {"on_each_member's_sign": {"agree": 2, "disagree": 0}, "on_each_pair's_order": {"agree": 0, "disagree": 0, "too_close_to_tell": 1}}, "all methods": {"on_each_member's_sign": {"agree": 2, "disagree": 0}, "on_each_pair's_order": {"agree": 0, "disagree": 0, "too_close_to_tell": 1}}, "HSE06-D3(BJ) against r²SCAN+rVV10": {"on_each_member's_sign": {"agree": 2, "disagree": 0}, "on_each_pair's_order": {"agree": 0, "disagree": 0, "too_close_to_tell": 1}, "mean_difference": -0.145, "mean_absolute_difference_as_percent_of_the_mean_size": 3.5, "mean_absolute_difference_in_changes_between_members_as_percent_of_their_mean_size": null}, "rev-vdW-DF2 against r²SCAN+rVV10": {"on_each_member's_sign": {"agree": 2, "disagree": 0}, "on_each_pair's_order": {"agree": 0, "disagree": 0, "too_close_to_tell": 1}, "mean_difference": -0.44, "mean_absolute_difference_as_percent_of_the_mean_size": 10.5, "mean_absolute_difference_in_changes_between_members_as_percent_of_their_mean_size": null}, "ωB97M-V against r²SCAN+rVV10": {"on_each_member's_sign": {"agree": 2, "disagree": 0}, "on_each_pair's_order": {"agree": 0, "disagree": 0, "too_close_to_tell": 1}, "mean_difference": -0.155, "mean_absolute_difference_as_percent_of_the_mean_size": 3.7, "mean_absolute_difference_in_changes_between_members_as_percent_of_their_mean_size": null}, "RPBE against r²SCAN+rVV10": {"on_each_member's_sign": {"agree": 2, "disagree": 0}, "on_each_pair's_order": {"agree": 0, "disagree": 0, "too_close_to_tell": 1}, "mean_difference": -0.96, "mean_absolute_difference_as_percent_of_the_mean_size": 22.9, "mean_absolute_difference_in_changes_between_members_as_percent_of_their_mean_size": null}}}]}